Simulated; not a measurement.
{"formula": "CdSiAs2", "space_group": "I-42d", "property": "Raman spectrum", "method": {"name": "harmonic modes at Γ, from force constants, Born charges and Raman tensors by perturbation theory in r²SCAN, with Placzek's formula for a powder's areas at 532 nm and 300 K, off resonance", "program": "The DFT code, with our own scripts for the modes, their symmetries and their areas", "known_error": "In our tests on 40 insulators, half of 110 measured Raman lines were met within 1.4%, and nine in ten within 7%; the line of largest area was the one that is measured strongest in 8 of 10 crystals (whose spectra we took from memory), and no efficiency was set against a measured one."}, "notes": ["Strongest means of largest area. Widths aren't calculated, and a narrow line may stand taller.", "Stability away from Γ wasn't calculated."], "caution": "Some of these results are doubtful; see the notes after them.", "structure": {"cell": {"a": 5.918, "c": 10.934}, "sites": [["Cd", "4a", 0, 0, 0], ["Si", "4b", 0, 0, 0.5], ["As", "8d", 0.2905, 0.25, 0.125]], "relaxed_in": "r²SCAN", "starting_structure": "a calculated one from the Materials Project"}, "values": {"lines_allowed_by_symmetry": 13, "strongest_line_cm-1": 83, "strongest_line_percent_of_area": 24, "strongest_line_efficiency_1e-9_per_cm_per_sr": 980, "total_efficiency_1e-9_per_cm_per_sr": 4100, "lines": [{"frequency_cm-1": 51, "symmetry": "E", "area_percent_of_strongest": 4, "kinetic_energy_and_motion": "Cd 64%, As 34%"}, {"frequency_cm-1": 77, "symmetry": "B1", "area_percent_of_strongest": 67, "kinetic_energy_and_motion": "Cd 83%"}, {"frequency_cm-1": 83, "symmetry": "B2", "area_percent_of_strongest": 100, "kinetic_energy_and_motion": "Cd 43%, As 39%, Si 18%"}, {"frequency_cm-1": 116, "symmetry": "E", "area_percent_of_strongest": 79, "kinetic_energy_and_motion": "As 51%, Cd 33%, Si 16%"}, {"frequency_cm-1": 179, "symmetry": "E", "area_percent_of_strongest": 2, "kinetic_energy_and_motion": "As 59%, Cd 32%"}, {"frequency_cm-1": 194, "symmetry": "A1", "area_percent_of_strongest": 64, "kinetic_energy_and_motion": "As 100%"}, {"frequency_cm-1": 200, "symmetry": "B2", "area_percent_of_strongest": 15, "kinetic_energy_and_motion": "As 80%, Cd 18%"}, {"frequency_cm-1": 214, "symmetry": "B1", "area_percent_of_strongest": 30, "kinetic_energy_and_motion": "As 79%, Cd 16%"}, {"frequency_cm-1": 367, "symmetry": "B2", "area_percent_of_strongest": 34, "kinetic_energy_and_motion": "Si 70%, As 30%; stretches Si–As"}, {"frequency_cm-1": 386, "symmetry": "E", "area_percent_of_strongest": 14, "kinetic_energy_and_motion": "Si 80%, As 20%; stretches Si–As"}], "other_lines_cm-1": [193, 367, 380], "optical_modes_by_where_symmetry_allows_them": {"Raman": "A1 + 3B1", "Raman and infrared": "3B2 + 6E", "neither Raman nor infrared": "2A2"}, "mean_electronic_permittivity": 11.43}, "measured": ["Measured: electronic permittivity 11.6 (in the basal plane)."], "ground_state": {"method": "r²SCAN", "program": "dft", "energy_above_hull_meV_per_atom": 0, "magnetic_order": "none"}, "notes_on_the_results": {"notes": ["Of the 13 lines, 10 are described in full. What is described has about 98% of the area, and takes in the 8 strongest.", "The Raman tensors hadn't quite settled with the k-points and the real-space grids. The DFT code bounds their error by 21% of the largest entry, and a strength goes as their square.", "With a least direct gap of only 1.09 eV in r²SCAN, the Raman strengths are rough, and in our test a gap of 1.2 eV gave ZnO the wrong strongest line. They grow fast as a gap narrows, so any error in the gap shows in them, and a laser of 2.33 eV that is near the real gap, or above it, gives other strengths, by resonance.", "Polar modes are given at their transverse frequencies, with only the Raman area that is scattered near those. Their longitudinal and oblique waves scatter at other frequencies, up to 399 cm⁻¹, and are left out of the lines, the total and the shares.", "The remaining notes are on the crystal's structure and ground state.", "At its size, the gap in r²SCAN is typically 20 to 40% too narrow, by our tests, and can be under half the real one."]}, "run_times": {"this_property": ["r²SCAN DFPT Γ-point phonons, permittivity and Born charges with their ground state (8 atoms, 147 k-points, 256-point k-mesh for the field's response in a reduced basis): 6.3 min on 16 vCPUs (Intel Xeon).", "r²SCAN DFPT permittivity and Born charges with their ground state (8 atoms, 432 k-points, 1,344-point k-mesh for the field's response in a reduced basis): 22 min on 16 vCPUs (Intel Xeon).", "r²SCAN DFPT Raman tensors and χ⁽²⁾ with their ground state, 2 runs (8 atoms, 1,200-point k-mesh for the field's response in a reduced basis): 48 min (6×6×6 k-mesh) and 86 min (4×4×4 k-mesh) on 16 vCPUs (AMD EPYC).", "Together these used 43 vCPU-hours."]}}